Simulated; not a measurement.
{"formula": "Th6IrCl15", "space_group": "Im-3m", "property": "band gap", "method": {"name": "HSE06, without phonons or spin–orbit coupling, but for the values that name the coupling", "program": "dft", "known_error": "We have no test on such crystals, and in our tests on nine compounds of Pd, Pt or Ir without moments, none an oxide, fluoride or chloride, HSE06 missed the measured gap by 0.3 eV on average, either way."}, "notes": ["In our tests on eight semiconductors of Ru or Ir, HSE06's gaps were 0.3 eV wider than measured on average, and r²SCAN's were the nearer in six.", "The change that spin–orbit coupling makes to the gap is from HSE06 made self-consistent with it."], "structure": {"cell": {"a": 11.226}, "sites": [["Th", "12e", 0.2494, 0, 0], ["Ir", "2a", 0, 0, 0], ["Cl", "6b", 0, 0.5, 0.5], ["Cl", "24h", 0, 0.2496, 0.2496]], "relaxed_in": "r²SCAN+rVV10", "starting_structure": "a guess, made by putting other elements into another crystal's structure, and relaxing or resizing it with learned potentials"}, "values": {"band_gap_eV": 1.74, "gap_type": "direct", "valence_top_at": "H", "conduction_bottom_at": "H", "least_direct_gap_eV": 1.74, "band_gap_with_spin_orbit_eV": 1.76, "least_direct_gap_with_spin_orbit_eV": 1.76}, "ground_state": {"method": "r²SCAN+rVV10", "program": "dft", "energy_above_hull_meV_per_atom": 6, "band_gap_eV": 1.0, "band_gap_with_spin_orbit_eV": 1.02, "magnetic_order": "none"}, "notes_on_the_results": {"notes": ["The valence bands are as high at Γ, to within 0.01 eV."]}, "run_times": {"this_property": ["HSE06 single point with band energies (22 atoms, 3×3×3 k-mesh, bands at 4 k-points): 58 s on 16 vCPUs (Intel Xeon).", "HSE06 single point (22 atoms, 2×2×2 k-mesh): 18 s on 16 vCPUs (Intel Xeon).", "HSE06+SOC single point (22 atoms, 2×2×2 k-mesh): 86 s on 32 vCPUs (Intel Xeon).", "Together these used 66 vCPU-minutes."]}}